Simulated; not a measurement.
{"formula": "Ru2Ge3", "space_group": "P-4c2", "property": "elastic stiffness", "method": {"name": "r²SCAN, from the stresses under small strains with the atoms relaxed, at 0 K", "program": "dft", "known_error": "In our tests of r²SCAN on semiconductors and insulators without moments, the bulk modulus was typically 6% from the measured one (167 crystals), and the shear modulus 4%, mostly too high (57)."}, "notes": ["The remaining notes are on the crystal's structure and ground state.", "A real form can lie above another if it is made at high pressure or temperature. DFT can also misrank two forms, as r²SCAN puts rutile above anatase, and hcp Co above bcc.", "In an intermetallic compound, boride, carbide or silicide of a transition metal, the gap in r²SCAN can be too wide as well as too narrow."], "caution": "Some of these results are doubtful; see the notes after them.", "structure": {"cell": {"a": 5.736, "c": 9.278}, "sites": [["Ru", "2a", 0, 0, 0.25], ["Ru", "2d", 0.5, 0.5, 0], ["Ru", "4i", 0, 0.5, 0.1233], ["Ge", "4e", 0.3265, 0.3265, 0.25], ["Ge", "8j", 0.1517, 0.2823, 0.9143]], "relaxed_in": "r²SCAN", "starting_structure": "a calculated one from the Materials Project"}, "values": {"bulk_modulus_GPa": null, "shear_modulus_GPa": null, "young_modulus_GPa": null, "poisson_ratio": null, "elastically_stable": null, "elastic_constants_GPa": null, "density_g_per_cm3": 9.14}, "measured": ["Measured on Ru2Ge3 (orthorhombic Ru2Ge3 type, Pbcn): density 9.23 g/cm³ (X-ray density)."], "ground_state": {"method": "r²SCAN", "program": "dft", "energy_above_hull_meV_per_atom": 6, "magnetic_order": "none"}, "notes_on_the_results": {"notes": ["A strain of about 1% moves atoms by up to 0.27 Å, too far for the stresses to be taken as linear in it, so there are no reliable elastic constants. The crystal is very soft along that motion, or unstable. Atoms of the site Ge2, counting that element's sites in the structure's order, move furthest, one of them roughly along [02−1], under the strain ε₂ = −1%, ε₅ = +1.5% (x along a and y in the plane of a and b).", "A linear fit to the stresses all the same gives, in GPa, C₁₁ = 297, C₁₂ = 147, C₁₃ = 115, C₃₃ = 265, C₄₄ = 106, C₆₆ = 108 (atoms relaxed under strains of about 1%, x along a and y in the plane of a and b). Hill's mean of those gives a bulk modulus of 178 GPa and a shear modulus of 95.2 GPa. These numbers may be far off, and don't count as results.", "The remaining notes are on the crystal's structure and ground state.", "The crystal lies 6 meV per atom above another structure of this formula, one from the Materials Project in space group Pbcn."]}, "run_times": {"this_property": ["r²SCAN relaxation in a fixed cell for the elastic constants, 4 runs (20 atoms, 700 k-points): from 3.2 min (5 steps) to 21 min (15 steps) on 16 vCPUs (AMD EPYC), summing to 46 min."]}}